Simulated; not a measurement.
{"title": "Cl* + H* → HCl(g), at the two atoms of the upper terrace's last dimer (Ge–Cl and Ge–H) on otherwise H-covered Si(001)-2×1 with rebonded SB steps", "sort": "recombinative desorption", "process": "epitaxy on Si from the vapour, or its doping, pretreatment or contamination", "equation": "Cl* + H* → HCl(g)", "surface": "H-covered Si(001)-2×1 with rebonded SB steps: a strip of the top layer, three dimers long, that repeats every eight surface spacings. The steps cross its dimer rows, and the lower terrace's first atoms are bonded to their edges. Each dangling bond bears H, except at the reacting site. The site is the two atoms of the upper terrace's last dimer (Ge and Ge), of which the first bears Cl and the second H. In the equation, * marks a group on the surface.", "series": [{"series": "recombinative desorption, as the site changes (reaction: Cl* + H* → HCl(g); crystal: Si; face: (001)-2×1 with rebonded SB steps; cover of the other sites: H; site's atoms: Ge and Ge)", "what_changes": "the site", "here": "at the two atoms of the upper terrace's last dimer (Ge–Cl and Ge–H)"}, {"series": "recombinative desorption, as the site's atoms change (reaction: Cl* + H* → HCl(g); crystal: Si; face: (001)-2×1 with rebonded SB steps; cover of the other sites: H; site: the two atoms of the upper terrace's last dimer)", "what_changes": "the site's atoms", "here": "at the two atoms of the upper terrace's last dimer (Ge–Cl and Ge–H)"}, {"series": "recombinative desorption, as the reaction changes (crystal: Si; face: (001)-2×1 with rebonded SB steps; cover of the other sites: H; site: the two atoms of the upper terrace's last dimer; site's atoms: Ge and Ge)", "what_changes": "the reaction", "here": "Cl* + H* → HCl(g), at the two atoms of the upper terrace's last dimer (Ge–Cl and Ge–H)"}, {"series": "recombinative desorption, as the cover of the other sites changes (reaction: Cl* + H* → HCl(g); crystal: Si; face: (001)-2×1 with rebonded SB steps; at the two atoms of the upper terrace's last dimer (Ge–Cl and Ge–H))", "what_changes": "the cover of the other sites", "here": "H"}], "method": {"slab": "The slab has 7 atomic layers, and was built at the bulk's r²SCAN+rVV10 lattice constants. Its lowest two layers are held, as is the underside's ending of H. The top's reconstruction and cover were chosen, and weren't tested against others. For this record DFT relaxed all but the 128 held atoms of the slab's 296 (Ge₂Si₂₀₂H₉₁Cl), in a periodic cell of 15.37 by 30.75 Å at 90° (4.73 nm²) that is 25 Å high.", "dft": "Plane-wave PAW DFT in our DFT code, with a cutoff of 510 eV (around which the plane waves fade out), the single k-point (0.25, 0.25), Gaussian smearing of 0.02 eV and a dipole correction. Each gas is one molecule in a box, at the same cutoff. Structures were converged on r²SCAN+rVV10's own forces, to 0.03 eV/Å unless a doubt says otherwise, by our optimiser, in which a learned potential only chooses the next point. Each energy is then a single point with a search for lower electronic states, magnetic ones included. The values in HSE06-D3(BJ), rev-vdW-DF2 and RPBE are such single points on r²SCAN+rVV10's structures, and not those methods' own minima or saddles. RPBE has no dispersion term, so can put a state that dispersion binds, as it does a large adsorbed molecule, far too high.", "search": "Paths were searched with the potential PET-MAD (PET-MAD-S 1.6, learned from r²SCAN without spin), with D3(BJ) added. From 3 choices of reacting atoms it relaxed 189 poses with the bonds half made, tried to climb from 3 of them to saddles, and drove the bonds from 20 other starts, and found 23 paths, repeats included. 2 of the lowest paths were then tried in DFT. The record gives one that runs downhill from the gas if there is one, and otherwise the lowest, preferring those without side reactions. A lower path, or another reaction altogether, may exist.", "clusters": "A value “on a cluster” is the slab's in HSE06-D3(BJ), plus the named method's less HSE06-D3(BJ)'s on H13ClGe2Si7, which is cut from each structure around the reacting atoms, with H on its 12 cut bonds. A gas is its own cluster. Those runs are our DFT code's, all-electron and scalar-relativistic, with the functionals in x2c-TZVPPall with added diffuse functions, and with no counterpoise correction. CCSD(T) is on restricted Hartree–Fock orbitals, with a frozen core and frozen natural orbitals, in x2c-TZVPPall, and MP2 adds the step to x2c-QZVPPall with diffuse functions, without extrapolating. Whatever the cluster leaves out, such as most of a molecule's binding by dispersion, stays the hybrid's. As a test of the cut, the change from r²SCAN+rVV10 to HSE06-D3(BJ) in the reaction energy differs by 0.01 eV between cluster and slab, or 1% of that value.", "zero_point_terms": "They are harmonic, from the vibrations of 8 atoms at and around the reacting bonds, with all the others held. Each is for r²SCAN+rVV10's own states, and needn't suit a method whose value is between others."}, "known_errors": ["This sort of step missed our check against measurements. Against 6 measured barriers to the desorption of H₂ from Si, Ge and diamond, and of HCl and HBr from Ge, with zero-point terms added and the lowest of our mechanisms for each, r²SCAN+rVV10 was off by 0.33 eV on average (15% of their mean size), and too high in 4. On the same structures the error was 0.34 eV (15%) in HSE06-D3(BJ), 0.43 eV (19%) in rev-vdW-DF2, 0.49 eV (21%) in RPBE. Of 8 differences over 0.3 eV between those cases, r²SCAN+rVV10 had the right sign in 8, and was off by 0.63 eV (39%) on average. Most of the references rest on desorption peaks with an assumed prefactor, and are uncertain by about 15%. The largest misses, on diamond, are each for one mechanism. ", "In 94 random steps of this kind, a second search with two to four times the tries found a path more than 0.1 eV lower, or one with no barrier, in 6, where barriers averaged 1.0 eV. Six slower ones hadn't ended, and neither search can find a mechanism that wasn't among its routes.", "On our structures, mostly of non-metals, VASP's single points repeated 133 of r²SCAN+rVV10's barriers to 0.008 eV on average (1% of their mean size), and 159 reaction energies to 0.012 eV (1%). A finer k-mesh moved such values by under 0.01 eV on average (under 1%), and by 0.17 eV at most.", "Energies are electronic ones, extrapolated to no smearing, with no zero-point, thermal or entropy terms and no spin–orbit coupling. They hold for this slab and coverage, and the slab's size wasn't varied for this case."], "reacting_bonds": {"site_and_mechanism": "the two groups join and leave", "bonds_to_form": ["Cl296–H295"], "bonds_to_break": ["Ge4–H295"], "pairs_that_the_search_drew_together": ["Ge3–H295"], "bonds_free_to_break_or_stay": ["Ge3–Cl296"]}, "outcome": "No saddle was found. The atoms were dragged into the product's bonding, and fell out of it when they were let go. So as far as it was followed, the step needs only the rise to the products apart. The rest of the way to the gas wasn't calculated.", "values": [{"quantity": "rise with no saddle", "definition": "The energy of the products apart less that of the surface before the step. r²SCAN+rVV10 found no saddle on the way. The other methods didn't test for one.", "eV": {"r²SCAN+rVV10": 2.18, "CCSD(T) on a cluster": 2.08, "HSE06-D3(BJ)": 2.15, "rev-vdW-DF2": 1.85, "RPBE": 1.58, "ωB97M-V on a cluster": 2.25}, "agreement": "The slab's 3 methods with dispersion span 0.33 eV, or 15% of r²SCAN+rVV10's value.", "zero_point_term_to_add_eV": {"r²SCAN+rVV10": -0.06}}, {"quantity": "reaction energy", "definition": "The energy of the products apart less that of the surface before the step. It's negative where the step releases energy. The surface after is the lowest of 3 relaxed forms.", "eV": {"r²SCAN+rVV10": 2.18, "CCSD(T) on a cluster": 2.08, "HSE06-D3(BJ)": 2.15, "rev-vdW-DF2": 1.85, "RPBE": 1.58, "ωB97M-V on a cluster": 2.25}, "agreement": "The slab's 3 methods with dispersion agree on the sign, and span 0.33 eV, or 15% of r²SCAN+rVV10's value. RPBE, without dispersion, has the same sign as r²SCAN+rVV10.", "zero_point_term_to_add_eV": {"r²SCAN+rVV10": -0.06}}], "states": {"about": "All of these are r²SCAN+rVV10's, unless a key names another method. An atom's number is its place in the cell, and a bonded neighbour is any atom within about 1.3 times the sum of the covalent radii, which at a saddle can be a mere contact. Energies count from the surface before the step, with any arriving gas far away. Stiff vibrations are the harmonic ones above 1300 cm⁻¹, of the atoms around the reacting bonds alone. Bader's charges are left out where their basins were doubtful, and on a slab with covalent bonds between like atoms, where their signs can mislead. Löwdin's are on another scale, and are too positive by the electrons that their orbitals miss, as their mean shows. A slab's gap and edges are those of the whole thin slab at its k-points, surface states and underside included, so they aren't the material's own. Those points omit Γ, so they can overstate even the slab's gap, and serve only to compare states. Where a molecule has no bound empty level, its LUMO is a state of its box. The dipole is the whole cell's, and is positive where its positive end is on top.", "in_order": [{"state": "the surface before the step", "is": "a minimum", "energy_eV": 0.0, "lengths_Å": {"Cl296–H295": 3.78, "Ge4–H295": 1.54, "Ge3–H295": 3.34, "Ge3–Cl296": 2.2}, "stiff_vibrations_per_cm": [2059], "bonded_neighbours_Å": {"Ge3": "Cl296 2.20, Si27 2.49, Si31 2.50, Ge4 2.52", "Ge4": "H295 1.54, Si28 2.48, Si32 2.49, Ge3 2.52", "H295": "Ge4 1.54", "Cl296": "Ge3 2.20"}, "loewdin_charges_e": {"Ge3": 0.28, "Ge4": 0.06, "H295": -0.01, "Cl296": -0.28, "mean of all atoms": 0.04}, "gap_eV": {"r²SCAN+rVV10": 1.43, "HSE06-D3(BJ)": 1.86}, "band_edges_from_the_vacuum_eV": {"r²SCAN+rVV10": {"highest_filled": -5.38, "lowest_empty": -3.96}, "HSE06-D3(BJ)": {"highest_filled": -5.62, "lowest_empty": -3.76}}, "dipole_e_Å": 0.2}, {"state": "the path's start", "is": "a minimum", "energy_eV": 0.0, "lengths_Å": {"Cl296–H295": 3.75, "Ge4–H295": 1.54, "Ge3–H295": 3.33, "Ge3–Cl296": 2.2}}, {"state": "the path's end", "is": "no minimum, but the point to which the atoms were dragged", "energy_eV": 2.01, "lengths_Å": {"Cl296–H295": 1.29, "Ge4–H295": 3.24, "Ge3–H295": 3.71, "Ge3–Cl296": 4.1}}, {"state": "the surface after the step", "is": "a minimum", "bonded_neighbours_Å": {"Ge3": "Ge4 2.47, Si27 2.56, Si31 2.57", "Ge4": "Si28 2.45, Si32 2.50, Ge3 2.47"}, "loewdin_charges_e": {"Ge3": -0.14, "Ge4": 0.16, "mean of all atoms": 0.04}, "gap_eV": {"r²SCAN+rVV10": 0.93, "HSE06-D3(BJ)": 1.29}, "band_edges_from_the_vacuum_eV": {"r²SCAN+rVV10": {"highest_filled": -5.04, "lowest_empty": -4.11}, "HSE06-D3(BJ)": {"highest_filled": -5.2, "lowest_empty": -3.92}}, "dipole_e_Å": 0.41}, {"state": "the leaving gas", "is": "a molecule of HCl", "lengths_Å": {"Cl296–H295": 1.28}, "stiff_vibrations_per_cm": [2971], "bonded_neighbours_Å": {"H295": "Cl296 1.28", "Cl296": "H295 1.28"}, "loewdin_charges_e": {"H295": 0.28, "Cl296": -0.19, "mean of all atoms": 0.05}, "homo_lumo_gap_eV": {"r²SCAN+rVV10": 7.77, "HSE06-D3(BJ)": 8.29}}]}, "structures": {"about": "Positions in Å of the reacting groups and the atoms that hold them, with the vacuum along +z. The slab is periodic in its plane, so two bonded atoms may be printed a cell apart. The minima and saddles are r²SCAN+rVV10's.", "the path's start": "Ge3 8.37 15.07 14.90; Ge4 10.89 15.07 14.95; Si27 7.73 13.08 13.56; Si28 11.49 13.11 13.57; Si31 7.78 17.24 13.79; Si32 11.43 17.22 13.81; H295 11.33 15.07 16.42; Cl296 7.62 15.12 16.96", "the surface after the step": "Ge3 8.18 15.05 15.26; Ge4 10.54 15.05 14.57; Si27 7.73 13.13 13.62; Si28 11.51 13.03 13.57; Si31 7.79 17.16 13.84; Si32 11.43 17.26 13.78"}, "run_times": ["relaxations with the learned potential PET-MAD and D3(BJ) (296 atoms): 49 s on 8 vCPUs (Intel Xeon).", "search for the step's paths with the learned potential PET-MAD and D3(BJ) (296 atoms): 6,474 s on 16 vCPUs (AMD EPYC).", "r²SCAN+rVV10 relaxation in our DFT code, with the learned potential PET-MAD choosing the steps, 4 runs (294 to 296 atoms): 162 to 631 s each on 16 vCPUs (AMD EPYC, Intel Xeon).", "a run of our DFT code that needed more memory, 7 runs (294 to 296 atoms): 183 to 382 s each on 16 vCPUs (AMD EPYC, AMD EPYC 9755, Intel Xeon).", "r²SCAN+rVV10 single point in our DFT code, with a search for lower electronic states, 7 runs (294 to 296 atoms): 247 to 1,229 s each on 32 vCPUs (AMD EPYC, Intel Xeon).", "r²SCAN+rVV10 search for saddles and their ends in our DFT code, with the learned potential PET-MAD choosing the steps (296 atoms): 25,195 s on 32 vCPUs (Intel Xeon).", "r²SCAN+rVV10 relaxation of a molecule in our DFT code, with the learned potential PET-MAD choosing the steps (2 atoms): 19 s on 8 vCPUs (AMD EPYC).", "r²SCAN+rVV10 single point of a molecule in our DFT code, with a search for lower electronic states (2 atoms): 17 s on 8 vCPUs (AMD EPYC 9755).", "rev-vdW-DF2 single point of a molecule in our DFT code, with a search for lower electronic states (2 atoms): 18 s on 8 vCPUs (AMD EPYC 9755).", "RPBE single point of a molecule in our DFT code, with a search for lower electronic states (2 atoms): 7 s on 8 vCPUs (AMD EPYC).", "HSE06-D3(BJ) single point of a molecule in our DFT code, with a search for lower electronic states (2 atoms): 12 s on 8 vCPUs (AMD EPYC).", "rev-vdW-DF2 single point in our DFT code, with a search for lower electronic states, 2 runs (294 to 296 atoms): 412 to 507 s each on 32 vCPUs (Intel Xeon).", "RPBE single point in our DFT code, with a search for lower electronic states, 2 runs (294 to 296 atoms): 278 to 377 s each on 16 vCPUs (AMD EPYC, Intel Xeon).", "HSE06-D3(BJ) single point in our DFT code, with a search for lower electronic states, 2 runs (294 to 296 atoms): 49 to 50 s each on one H100.", "r²SCAN+rVV10 force constants by finite differences in our DFT code, 2 runs (294 to 296 atoms): 2,285 to 3,413 s each on 16 vCPUs (AMD EPYC 9755, Intel Xeon).", "r²SCAN+rVV10 force constants by finite differences in our DFT code (2 atoms): 29 s on 8 vCPUs (AMD EPYC 9755).", "single points of a molecule or a capped cluster in HSE06-D3(BJ), ωB97M-V, r²SCAN+rVV10, in a triple-zeta basis, in our DFT code, 3 runs (2 to 23 atoms): 4 to 109 s each on 8 vCPUs (AMD EPYC 9755, Intel Xeon).", "CCSD(T) of a molecule or a capped cluster in a triple-zeta basis, with MP2 in a quadruple-zeta one, in our DFT code, 2 runs (21 to 23 atoms): 144 to 366 s each on 32 vCPUs (AMD EPYC, Intel Xeon).", "CCSD(T) of a molecule or a capped cluster in a triple-zeta basis, with MP2 in a quadruple-zeta one, in our DFT code (2 atoms): 3 s on 8 vCPUs (AMD EPYC 9755)."]}